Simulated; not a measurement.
{"formula": "Zr4Zn2O", "space_group": "C2/m", "property": "Raman spectrum", "method": {"name": "harmonic modes at Γ, from force constants by perturbation theory in r²SCAN", "program": "The DFT code, with our own scripts for the modes and their symmetries", "known_error": "In our tests on 8 metals, half of 23 measured Raman lines were met within 2.1%, but three were 13 to 15% off."}, "notes": ["The lines' areas aren't calculated.", "The k-points can move a metal's low modes far: in our tests a denser mesh raised one by half in one metal, and made a large imaginary one real in another."], "caution": "Some of these results are doubtful; see the notes after them.", "values": {"lines_allowed_by_symmetry": 9, "strongest_line_cm-1": null, "strongest_line_percent_of_area": null, "strongest_line_efficiency_1e-9_per_cm_per_sr": null, "total_efficiency_1e-9_per_cm_per_sr": null, "lines": [{"frequency_cm-1": 120, "symmetry": "Ag", "kinetic_energy_and_motion": "Zn 57%, Zr 43%"}, {"frequency_cm-1": 122, "symmetry": "Bg", "kinetic_energy_and_motion": "Zn 58%, Zr 42%"}, {"frequency_cm-1": 130, "symmetry": "Ag", "kinetic_energy_and_motion": "Zr 97%"}, {"frequency_cm-1": 156, "symmetry": "Ag", "kinetic_energy_and_motion": "Zr 85%"}, {"frequency_cm-1": 163, "symmetry": "Bg", "kinetic_energy_and_motion": "Zr 100%"}, {"frequency_cm-1": 171, "symmetry": "Bg", "kinetic_energy_and_motion": "Zr 58%, Zn 42%"}, {"frequency_cm-1": 185, "symmetry": "Ag", "kinetic_energy_and_motion": "Zr 62%, Zn 38%"}, {"frequency_cm-1": 224, "symmetry": "Ag", "kinetic_energy_and_motion": "Zr 77%, Zn 23%"}, {"frequency_cm-1": 256, "symmetry": "Ag", "kinetic_energy_and_motion": "Zn 64%, Zr 36%"}], "optical_modes_by_where_symmetry_allows_them": {"Raman": "6Ag + 3Bg", "infrared": "3Au + 6Bu"}}, "structure": {"cell": {"a": 11.202, "b": 3.385, "c": 7.944, "beta": 125.4}, "sites": [["Zr", "4i", 0.0971, 0, 0.3514], ["Zr", "4i", 0.3479, 0, 0.9464], ["Zn", "4i", 0.3782, 0, 0.3343], ["O", "2a", 0, 0, 0]], "relaxed_in": "r²SCAN", "starting_structure": "a calculated one from the Alexandria database"}, "ground_state": {"method": "r²SCAN", "program": "dft", "energy_above_hull_meV_per_atom": 26, "magnetic_order": "none"}, "notes_on_the_results": {"notes": ["In r²SCAN the crystal has no gap, so any laser would be in resonance.", "A separate calculation of its harmonic spectrum, by frozen waves, found no imaginary mode at its own wavevectors."]}, "run_times": {"this_property": ["r²SCAN DFPT Γ-point phonons with their ground state (7 atoms, 756 k-points): 31 min on 16 vCPUs (Intel Xeon)."]}}